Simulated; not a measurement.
{"formula": "K2PdICl3", "space_group": "Amm2", "property": "Bader charges", "method": {"name": "r²SCAN+rVV10, with Bader's analysis of the density", "program": "our DFT code", "known_error": "In our tests on over 100 crystals, our DFT code's and VASP's mean charges of an element differed by 0.01 e in the median, and by about 0.3 e at most, in perchlorates, where our DFT code's match a calculation with all the electrons."}, "notes": ["A Bader charge is not an oxidation state: in a salt it's usually smaller, and in an alloy it also counts how the atoms share the space.", "Our own script averages the atoms' charges, and gives any maximum of the density on a bond between two like atoms of a non-metal or metalloid to those atoms.", "The values leave out spin–orbit coupling."], "caution": "The crystal's structure or ground state is in some doubt; see the notes after the results.", "structure": {"cell": {"a": 4.161, "b": 10.949, "c": 9.302}, "sites": [["K", "4d", 0, 0.2237, 0], ["Pd", "2b", 0.5, 0, 0.2574], ["I", "2b", 0.5, 0, 0.5356], ["Cl", "2b", 0.5, 0, 0.0016], ["Cl", "4e", 0.5, 0.2115, 0.2557]], "relaxed_in": "r²SCAN+rVV10", "starting_structure": "a calculated one, made by putting other elements into a structure from the Materials Project or the Crystallography Open Database and relaxing it with the learned potential PET-OMat"}, "values": {"mean_charges_e": {"K": 0.86, "Pd": 0.49, "I": -0.35, "Cl": -0.62}, "mean_basin_volumes_Å3": {"K": 20.9, "Pd": 22.4, "I": 47.1, "Cl": 31.3}}, "ground_state": {"method": "r²SCAN+rVV10", "program": "our DFT code", "energy_above_hull_meV_per_atom": 35, "magnetic_order": "none"}, "notes_on_the_results": {"notes": ["The basins leave out 3% of the cell, where the density is under 0.001 electrons per bohr³.", "The remaining notes are on the crystal's structure and ground state.", "In our tests on compounds of Rh, Ir, Pd, Pt or Au with oxygen or a halogen, so narrow a gap in r²SCAN+rVV10 was typically 45 to 65% narrower than HSE06's, which may itself be too wide."]}, "run_times": {"this_property": ["Our DFT code, r²SCAN+rVV10 single point with Bader charges (7 atoms, 192 k-points): 22 s on 4 vCPUs (Intel Xeon)."]}}